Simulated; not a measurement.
{"formula": "SrMoO3", "space_group": "C2/m", "property": "a calculation that gave no result", "of": {"calculation": "a core-hole calculation", "settings": {"element": "O", "functional": "r2scan+u"}}, "method": {"name": "a core-hole calculation in r²SCAN+U, for the crystal as relaxed in r²SCAN+U (U = 2.7 eV on Mo)", "program": "dft"}, "notes": ["The remaining notes are on the crystal's structure and ground state.", "The gap in r²SCAN+U may be too narrow, but a U on Mo or W can also open a gap in a crystal that is really a metal.", "r²SCAN+U can choose the wrong magnetic order, or give one to a crystal that really has none.", "With a U, an order of the d orbitals can distort a crystal far more than it really does."], "caution": "The crystal's structure or ground state is in some doubt; see the notes after the results.", "structure": {"cell": {"a": 7.874, "b": 8.086, "c": 5.596, "beta": 133.94}, "sites": [["Sr", "4i", 0.2489, 0, 0.4986], ["Mo", "4e", 0.25, 0.25, 0], ["O", "4g", 0, 0.2223, 0], ["O", "4h", 0, 0.2142, 0.5], ["O", "4i", 0.3062, 0, 0.0582]], "relaxed_in": "r²SCAN+U (U = 2.7 eV on Mo)", "starting_structure": "a calculated one from the Materials Project"}, "ground_state": {"method": "r²SCAN+U", "program": "dft", "energy_above_hull_meV_per_atom": 9, "magnetic_order": "antiferromagnetic"}, "notes_on_the_results": {"notes": ["The DFT code gave no binding energy, since with the hole the supercell's moments or occupations changed by more than it allows for a hole.", "The remaining notes are on the crystal's structure and ground state.", "The crystal's relaxation began in space group Imma with 10 atoms in the primitive cell, and didn't keep that symmetry.", "The crystal lies 9 meV per atom above another structure of this formula, one from the Materials Project in space group P-1.", "Against the structure on which the magnetic orders were first compared, the lowest one's relaxation strains the crystal by up to 1.3% and shifts atoms by up to 0.09 Å."]}, "run_times": {"this_calculation": ["r²SCAN+U single point (20 atoms, 32 k-points, spin-polarised): 12 s on 4 vCPUs (AMD EPYC).", "PBEsol+U DFPT permittivity and Born charges with their ground state (20 atoms, 147 k-points, 600-point k-mesh for the field's response in a reduced basis, spin-polarised): 4.2 min on 32 vCPUs (AMD EPYC).", "pydefect, image-charge correction: 1 s on 4 vCPUs (Intel Xeon).", "r²SCAN+U ΔSCF core-level binding energy from a ground state and a core-hole run, with its final state rejected (80 atoms, 2×2×2 k-mesh, spin-polarised): 20 min on 16 vCPUs (AMD EPYC).", "Together these used 7.6 vCPU-hours."]}}